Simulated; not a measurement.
{"formula": "K2SnO2", "space_group": "P2_12_12_1", "property": "large polarons", "method": {"name": "r²SCAN, by Fröhlich's model and Feynman's solution of it, from the band masses, the Born charges and the vibrations at Γ", "program": "dft", "known_error": "In our tests on six simple semiconductors and halides, the electrons' coupling lay within 20% of the value that follows from measurements in five (listed by Devreese, arXiv:cond-mat/0004497) and was half of it in CuCl (whose measured phonon we took from memory), and holes, edges of d or f bands and compounds of Pb, Bi or Po weren't tested."}, "notes": ["Spin–orbit coupling is left out. Where an edge is made of the levels of Sn, other than s levels, it can change that carrier's mass severalfold, and the other values change with the mass.", "Masses are in electron masses, at the polar phonons' energy from each band edge, and α is the Fröhlich coupling. The model leaves out short-range forces, which can trap a carrier whatever its α.", "The remaining notes are on the crystal's structure and ground state.", "The gap in r²SCAN is typically 20 to 30% too narrow, by our tests."], "values": {"electron_frohlich_coupling": 4.3, "electron_polaron_binding_meV": 158, "electron_polaron_mass_m_e": 5.3, "hole_frohlich_coupling": 4.93, "hole_polaron_binding_meV": 182, "hole_polaron_mass_m_e": 7.8, "mean_longitudinal_polar_phonon_meV": 34}, "structure": {"cell": {"a": 5.574, "b": 7.226, "c": 10.799}, "sites": [["K", "4a", -0.0007, 0.1367, 0.2372], ["K", "4a", 0.0068, 0.1129, 0.9176], ["Sn", "4a", 0.0092, 0.608, 0.94], ["O", "4a", 0.0132, 0.4091, 0.0694], ["O", "4a", 0.1308, 0.3159, 0.4487]], "relaxed_in": "r²SCAN", "starting_structure": "a calculated one from the Materials Cloud three-dimensional crystals database, as copied in the data set Massive Atomic Diversity"}, "ground_state": {"method": "r²SCAN", "program": "dft", "energy_above_hull_meV_per_atom": 0, "magnetic_order": "none"}, "notes_on_the_results": {"notes": ["ε∞ is 3.51 and ε₀ is 8.45, and 1/ε∞ − 1/ε₀, as a mean over directions, is 0.165. The longitudinal polar modes that screen most lie between 11 and 75 meV. One mean stands for them only roughly.", "Electrons, at Γ: the conductivity mass is 1.5, and α uses ⟨√m⟩² = 1.6. Summed over the polar modes, α is 4.30, and with a mean phonon of 34 meV the length √(ħ/2mω) is 8.4 Å. The polaron is bound by 158 meV, and its mass is 5.3. With the band's anisotropy, the coupling adds to the polaron's mass, to first order, as α = 5.13 would in a round band. By direction and band, the masses run from about 0.76 to 4.5 or more, so one mass stands for them only roughly. The band is no ellipsoid, and by a rough estimate its warping could change the polaron's mass by a tenth to a fifth.", "Holes, at Γ: the conductivity mass is 2.0, and α uses ⟨√m⟩² = 2.0. Summed over the polar modes, α is 4.93, and with a mean phonon of 34 meV the length √(ħ/2mω) is 7.5 Å. The polaron is bound by 182 meV, and its mass is 7.8.", "Each band within 0.12 eV of an edge is calculated out to 0.4 Å⁻¹ from it, and interpolated smoothly between the calculated directions. The conductivity mass is from the carriers' mean squared speed in those bands, by Boltzmann's weights. Their kT is set to two fifths of the phonons' energy, so that a parabolic band's current would be carried at that energy.", "For the coupling and the range of masses, a band is taken as a parabola in each direction, which understates α and the polaron's mass where it flattens further out. Where it doesn't reach the phonons' energy, the parabola is fitted where it comes nearest to that, and is rough. In the coupling, a split-off band counts by its Boltzmann factor at 300 K, or is left out if it's over 0.04 eV away and flat in some direction. A polaron's mass is the conductivity mass times the factor that Feynman's whole solution gives for the ellipsoid that best fits its band."]}, "run_times": {"this_property": ["r²SCAN DFPT Γ-point phonons, permittivity and Born charges with their ground state (20 atoms, 36 k-points, further k-points of its own for the field's response): 6 s on one H100 GPU.", "r²SCAN single point with band energies (20 atoms, 24 k-points, bands at 56 k-points): 17 s on 16 vCPUs (AMD EPYC).", "Together these used 4.5 vCPU-minutes and 6 s of an H100."]}}